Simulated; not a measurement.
{"formula": "RbTl2UCl8", "space_group": "P2/m", "property": "electric field gradients and quadrupole couplings", "method": {"name": "r²SCAN+rVV10", "program": "dft", "known_error": "In our tests on 74 crystals, none a known magnet or with a U, 83 quadrupole couplings lay typically 10% from the measured ones, but small ones can be far off, and in four salts with nearly degenerate d orbitals Fe's Mössbauer splittings were mostly 1.6 to 3 times too large."}, "notes": ["The gradients are for atoms at rest. Vzz is the tensor's principal value of largest size. A coupling is the size of eQVzz/h, for the isotope's tabulated quadrupole moment Q (Stone, IAEA, INDC(NDS)-0833, 2021). A site's number counts its element's sites in the structure's order.", "Spin–orbit coupling is left out, which can move the gradients at and beside Tl and U. In our tests it moved some heavy elements' by next to nothing, and Bi's in Bi₂Se₃ by over half.", "We haven't compared a gradient at Tl with measurement, so the known error doesn't cover it.", "The gradients are those of the magnetic state, whose order, uneven filling of the orbitals or slight distortion can give a site a gradient or an asymmetry that the structure's symmetry forbids. Where it makes a site's atoms differ, the largest is given. An NQR line leaves out the hyperfine field of that order, which would split it.", "The remaining notes are on the crystal's structure and ground state.", "A partly filled 5f shell has several states in r²SCAN, and a calculation can end in one that is up to 0.1 eV per atom above the lowest, with another gap and another ranking of the magnetic orders. In our tests against measurement, r²SCAN bound uranium's fluorides and chlorides too strongly, by 0.06 to 0.24 eV per atom, and most at its highest valences.", "The ground state's moments on uranium are the spins alone, without the orbital moments that spin–orbit coupling brings. The real moments on uranium, and their order, may be quite different, or they may vanish.", "r²SCAN puts the filled 5f levels of uranium too high and the empty ones too low, so the real gap may be much wider than r²SCAN's, as it was by 1.5 to 2 eV in our tests of three dioxides.", "r²SCAN+rVV10 can choose the wrong magnetic order, or give one to a crystal that really has none."], "caution": "The crystal's structure or ground state is in some doubt; see the notes after the results.", "structure": {"cell": {"a": 5.796, "b": 9.689, "c": 7.308, "beta": 106.59}, "sites": [["Rb", "1a", 0, 0, 0], ["Tl", "2l", 0.5, 0.2242, 0.5], ["U", "1b", 0, 0.5, 0], ["Cl", "2m", 0.5729, 0, 0.2611], ["Cl", "2n", 0.4256, 0.5, 0.2091], ["Cl", "4o", 0.0693, 0.3085, 0.7819]], "relaxed_in": "r²SCAN+rVV10", "starting_structure": "a calculated one from the Alexandria database"}, "values": {"sites": {"Rb": {"Vzz_1e21_V_per_m2": -4.26, "asymmetry": 0.06, "isotope": "87Rb", "quadrupole_coupling_size_MHz": 13.7, "highest_NQR_line_MHz": 6.88}, "Tl": {"Vzz_1e21_V_per_m2": 20.7, "asymmetry": 0.62}, "U": {"Vzz_1e21_V_per_m2": null}, "Cl1": {"Vzz_1e21_V_per_m2": -2.05, "asymmetry": 0.76, "Vzz_axis": "at 72° to its shortest bond (to Tl)", "isotope": "35Cl", "quadrupole_coupling_size_MHz": 4.05, "highest_NQR_line_MHz": 2.21}, "Cl2": {"Vzz_1e21_V_per_m2": 4.41, "asymmetry": 0.37, "Vzz_axis": "towards a neighbouring U", "isotope": "35Cl", "quadrupole_coupling_size_MHz": 8.71, "highest_NQR_line_MHz": 4.45}, "Cl3": {"Vzz_1e21_V_per_m2": 4.92, "asymmetry": 0.12, "Vzz_axis": "towards a neighbouring U", "isotope": "35Cl", "quadrupole_coupling_size_MHz": 9.71, "highest_NQR_line_MHz": 4.87}}}, "ground_state": {"method": "r²SCAN+rVV10", "program": "dft", "energy_above_hull_meV_per_atom": 73, "magnetic_order": "ferromagnetic", "kind_of_order_is_decided_in_this_method": false}, "notes_on_the_results": {"notes": ["In 10²¹ V/m², Vzz comes out as +22.3 (asymmetry 0.58) at U. That isn't given as a value, since the f shell may be partly filled, and this calculation can't be relied on for which of its orbitals are filled.", "By Löwdin's projections, Cl1's p orbital along the axis of Vzz holds 1.90 electrons, and the two across it 1.83 each on average; Cl2's p orbital along the axis of Vzz holds 1.66 electrons, and the two across it 1.78 each on average; Cl3's p orbital along the axis of Vzz holds 1.68 electrons, and the two across it 1.81 each on average. These counts move charge from anions to cations, so they compare only between sites with like neighbours, and to about 0.03 electron. In our tests an imbalance of under 0.2 electron followed the gradient poorly.", "The remaining notes are on the crystal's structure and ground state.", "The crystal's relaxation moved far from the starting structure.", "The crystal's strongest bonds, judged by their lengths, formed layers before its relaxation, and now form a three-dimensional network.", "The magnetic order is undecided, since the lowest states are too close to rank with confidence."]}, "run_times": {"this_property": ["r²SCAN+rVV10 single point with electric field gradients (12 atoms, 96 k-points, spin-polarised): 47 s on 16 vCPUs (Intel Xeon).", "r²SCAN+rVV10 single point (12 atoms, 96 k-points, spin-polarised): 43 s on 16 vCPUs (Intel Xeon).", "Together these used 24 vCPU-minutes."]}}